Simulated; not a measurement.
{"formula": "YMg4Cu", "space_group": "Cmmm", "property": "vacancy", "of": {"defect": "Cu vacancy", "charge": 0}, "method": {"name": "r²SCAN supercell, relaxed in a fixed cell", "program": "dft", "known_error": "In 25 pure metals the vacancy's energy was 0.3 eV from the measured one on average and up to 1.1 eV off; no alloy or metallic compound was checked, and of magnetic compounds only two oxides, whose O vacancies were 0.3 and 0.9 eV too high."}, "notes": ["It is in a supercell of 72 atoms that repeats every 11.6 Å.", "In the compound the chemical potential of Cu is at most its element's, and wherever it is lower, the vacancy costs less by as much."], "caution": "The crystal's structure or ground state is in some doubt; see the notes after the results.", "values": {"formation_energy_with_its_atom_put_in_its_element_eV": 0.87, "the_same_with_no_atom_moved_eV": 1.0, "element_as": "fcc Cu (space group Fm-3m)", "change_of_net_moment_muB": 0.0}, "structure": {"cell": {"a": 13.502, "b": 20.225, "c": 3.873}, "sites": [["Y", "4g", 0.3013, 0, 0], ["Y", "4i", 0, 0.3675, 0], ["Mg", "2a", 0, 0, 0], ["Mg", "2c", 0.5, 0, 0.5], ["Mg", "4i", 0, 0.1654, 0], ["Mg", "8p", 0.2453, 0.1687, 0], ["Mg", "8q", 0.119, 0.2558, 0.5], ["Mg", "8q", 0.1314, 0.0802, 0.5], ["Cu", "8q", 0.1591, 0.3947, 0.5]], "relaxed_in": "r²SCAN", "starting_structure": "a calculated one from the Materials Project"}, "ground_state": {"method": "r²SCAN", "program": "dft", "energy_above_hull_meV_per_atom": 0, "magnetic_order": "none"}, "notes_on_the_results": {"notes": ["Relaxing moves the nearest atoms: 5 Mg by between 0.25 Å inwards and 0.17 Å outwards; 4 Y by 0.02 Å outwards. The only distance that shortens by 0.4 Å or more, to under 3.6 Å, is Mg–Mg, from 3.87 to 3.39 Å.", "A learned potential (PET-OMat) gave DFT its first guess, and found no other low minimum by pushing the atoms around this vacancy.", "The remaining notes are on the crystal's structure and ground state.", "Learned potentials relaxed some other structures of this formula and put them higher, and DFT didn't calculate them, so one may still be lower."]}, "run_times": {"this_property": ["The learned potential PET-OMat, relaxations of a supercell with a vacancy (71 atoms, 1 defect position): 39 s on 16 vCPUs (AMD EPYC).", "r²SCAN relaxation in a fixed cell, 2 runs (16 k-points, 4 steps): 72 s (72 atoms) and 2.5 min (71 atoms) on 16 vCPUs (Intel Xeon).", "r²SCAN single point, 5 runs: from 35 s (24 atoms, 315 k-points) to 2.7 min (71 atoms, 105 k-points) on 16 vCPUs (Intel Xeon), summing to 8.0 min.", "r²SCAN single point (24 atoms, 48 k-points): 26 s on 4 vCPUs (Intel Xeon).", "Together these used 3.3 vCPU-hours.", "Its runs, timed or not, include those on the perfect crystal, but not any shared ones behind its element's energy."]}}